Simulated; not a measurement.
{"reaction": "[Bi(CH₃N₅)(OH)(H₂O)₄]²⁺ ⇌ [Bi(CH₃N₅)(OH)₂(H₂O)₃]⁺ + H⁺", "what": "Loss of a proton from Bi(III) with 1 × 5-aminotetrazolate, at a net charge of +2", "ligand": {"name": "5-aminotetrazolate", "as_a_neutral_molecule": "CH₃N₅", "SMILES_without_its_movable_protons,_and_with_its_donors_numbered": "Nc1[n-:1][n:2][n:3][n:4]1"}, "about": "An equilibrium in water at 25 °C and infinite dilution, of the sort that decides what wet etches, cleans and polishes dissolve and keep in solution. A complex here has one central atom, and is given in its lowest form found, with whatever number of bound waters that has. Ions and ligands are crossed to fill series, so many of these species would really precipitate, polymerise or react further, or form too slowly to be seen, and none of that is considered.", "series": ["Loss of a proton from M(III) with 1 × 5-aminotetrazolate, at a net charge of +2", "Loss of a proton from Bi(III) with 1 × L, at a net charge of +2", "Loss of a proton from Bi(III) with n × 5-aminotetrazolate, at a net charge of +3 − n", "Loss of a proton from Bi(III) with 1 × 5-aminotetrazolate, at a net charge of q"], "method": {"solvent": "There are two models of the water, both inside a continuum. The fuller one gives each solute 12 explicit outer waters, beyond any that are bound to its centre. The other has no outer waters. The continuum has no hydrogen bonds, and hydrates small or highly charged ions too weakly, so without outer waters a reaction that neutralises charge is often too favourable by many powers of ten.", "structures": "The learned potential OrbMol-v2, with a cheap continuum and corrections from DFT, searched the number of bound waters, the donors, the protons' places, the shape and the conformation. The lowest forms were then relaxed in B3LYP-D4 by PySCF, in C-PCM water with SMD's radii, with def2-SVP on H to F, def2-TZVP on heavier atoms (less the main groups' f functions), and diffuse functions on N, chalcogens and halogens. They were ranked by their free energy in ωB97M-V, the main method, less 8 kJ/mol for each bound water, which is our estimate of its gain from outer waters. The lowest was given outer waters, as were any close second and any likely form with one or two more bound waters, which may last only among outer ones. The lowest of those was then taken, by that method and the potential's vibrations, or by DFT's own where those were in doubt. It's used in every method. The model with no outer waters uses the form from which that cluster was begun, which needn't be its own lowest. Except under its clusters, a species is described below as it is with no outer waters.", "outer_waters": "The learned potential searched about 250 arrangements of the outer waters on that form, and B3LYP-D4 relaxed the whole of the likeliest cluster in which the solute keeps its protons and ligands. Its vibrations are from one-sided differences of DFT's forces, less the potential's estimate of their anharmonic error. A solute X has the chemical potential of X(H₂O)₁₂, less that of (H₂O)₁₂ at a twelfth of the liquid's concentration. One minimum so stands for the liquid's many arrangements. Bound waters may come off as it relaxes, which leaves more than 12 outer ones, and those further ones are subtracted at water's own chemical potential. The solute's conformation isn't searched again among the waters, so it may keep an inner hydrogen bond that they would really open. A free ligand, or an ion with only water's ligands, usually has the mean of two or three independent searches. Any CCSD(T) value with outer waters is ωB97M-V's, plus what CCSD(T) changes in the reaction without them, in which each proton is for this counted as H₃O⁺ less H₂O. There is none if a species has another form among the waters.", "free_energies": "All methods share the terms for nuclear motion: a rigid rotor with B3LYP-D4's unscaled harmonic vibrations, from differences of its forces, with Grimme's free-rotor entropy for modes under about 100 cm⁻¹. Small imaginary wavenumbers, which waters' nearly free turns often give, count as real. The terms include the spin's multiplicity and the symmetry number, which for a complex and its clusters is that of its donors on the nearest ideal polyhedron, halved if it's chiral and its ligand isn't. A linear complex has the whole molecule's, if that is larger. Other forms, conformers and orbital degeneracy aren't counted. Solutes are at 1 mol/L, and water is the pure liquid.", "energies": "Final energies are single points by PySCF, in the def2-TZVPD basis with density fitting, in SMD's continuum of water at 25 °C, with SMD18's radii for Br and I and at least 2 Å for each metal. Elements past Kr have def2's scalar-relativistic core potentials, and there is no other relativity, no spin–orbit coupling and no counterpoise correction. The second continuum is C-PCM, with 1.2 times the van der Waals radii (1.32 Å for H, and at least 2.4 Å for metals) and no surface tensions. The values in a vacuum are on the same structures. There most ions with two or more negative charges don't bind their last electrons, which only the basis holds in. CCSD(T) is a composite estimate of its basis limit in a vacuum, with ωB97M-V's solvation energy added: Hartree–Fock in quadruple zeta, MP2's correlation extrapolated from triple and quadruple zeta (both by PySCF), and Psi4's DLPNO-CCSD(T) less its local MP2 in triple zeta, with its normal cut-offs, but for a tight one on pairs and looser ones on triples. The bases are jun-cc-pV(n+d)Z for H, B to F and Al to Cl, cc-pwCVnZ for the d block, and aug-cc-pwCVnZ less its highest diffuse shell for the heavier p block, with core potentials from Cu on. The d block's outer cores and the heavier p block's d shells are correlated, and other cores are frozen. On 14 small reactions of ours, the local approximation was 0.014 eV (0.6% of their mean size) from canonical CCSD(T) on average, and at most 0.04 eV (3%), and bound every complex a little too weakly.", "water": "With outer waters, a water molecule's chemical potential is the step from (H₂O)₁₂ to (H₂O)₁₃, by the means of about 16 searches of each. Without them, it's that of one molecule in the continuum, at 55.34 mol/L.", "protons": "With outer waters, the proton's chemical potential is calculated, as the step from (H₂O)₁₂ to H⁺(H₂O)₁₂. Without them it isn't calculated: its hydration free energy is −1112.5 kJ/mol, which Tissandier and colleagues derived from measurements (as given by Kelly, Cramer and Truhlar, J. Phys. Chem. B 111, 408).", "properties": "Charges, spins and Wiberg's bond orders are of ωB97M-V's orbitals in SMD, in intrinsic atomic orbitals that are built on the free atoms' Hartree–Fock orbitals. The frontier levels are that calculation's too, where the lowest empty one is often a diffuse state, and the dipole is about the centre of mass.", "tests": "Of 464 species that were searched again with twice the starts, 13 came out over 14 kJ/mol lower with outer waters, which is 2.5 powers of ten in a constant, and 13 as much higher. The largest fall was 25 kJ/mol. Of 925 searches of outer waters on ions that had several, 1 ended over 25 kJ/mol above their middle one, or the lower of two. Such a stray is left out, but wouldn't be noticed in a complex with a ligand, which nearly always has only one. In 189 reactions with no outer waters, ωB97M-V/def2-QZVPPD was 2.9 kJ/mol from the main method on average (4.2% of their free energies' mean size). In 189 reactions with no outer waters, ωB97M-V by Psi4 was 0.9 kJ/mol from the main method on average (1.3% of their free energies' mean size).", "runs": "The runs below include those on rival forms, whose warnings needn't apply to the forms that are used."}, "results": [{"model": "with 12 outer waters", "equation": "[Bi(CH₃N₅)(OH)(H₂O)₄]²⁺ ⇌ [Bi(CH₃N₅)(OH)₂(H₂O)₃]⁺ + H⁺", "known_error": "Against 183 pKa values of complexes and oxoacids that were measured, or follow from measured constants, ωB97M-V's values with 12 outer waters were 1.6 powers of ten off on average (26% of their mean size), with a mean error of −0.3. The other methods' average misses were: PBE0-D3(BJ) 2.2, r²SCAN-D4 2.6, CCSD(T) 2.1 (on 81). Between like-charged cases that differ only in the ion or the ligand, the 1548 changes were off by 55% of their measured mean size, and 90% of the 1221 of a power of ten or more had the right sign. Within one oxidation state, the 563 changes were off by 80% of their measured mean size, and 85% of the 362 of a power of ten or more had the right sign. The check of ωB97M-V, whose marks were 2 powers of ten, 50% and 85%, was missed. For the 27 with this case's charges, the mean error was −0.4, with a standard deviation of 1.6. For the 4 with this ion, the mean error was +0.4. Too few have this ligand to give an error for those.", "scatter": "Independent searches of one solute's outer waters scatter by about 6 kJ/mol, which here is a standard deviation of about 1.4 in the value.", "pKa": {"ωB97M-V": 1.5, "PBE0-D3(BJ)": -1.2, "r²SCAN-D4": -0.8}, "agreement": "The 3 methods differ in sign, and span 2.7, or 180% of ωB97M-V's value. They share the structures and the model of the water, whose errors aren't in that spread."}, {"model": "with no outer waters", "equation": "[Bi(CH₃N₅)(OH)(H₂O)₅]²⁺ ⇌ [Bi(CH₃N₅)(OH)₂(H₂O)₃]⁺ + H₂O + H⁺", "known_error": "Against 184 pKa values of complexes and oxoacids that were measured, or follow from measured constants, ωB97M-V's values with no outer waters were 3.7 powers of ten off on average (61% of their mean size), with a mean error of −1.6. The other methods' average misses were: PBE0-D3(BJ) 3.7, r²SCAN-D4 3.6, LC-ωPBE-D3(BJ) 3.8, CCSD(T) 4.3 (on 98). Between like-charged cases that differ only in the ion or the ligand, the 1583 changes were off by 91% of their measured mean size, and 87% of the 1256 of a power of ten or more had the right sign. Within one oxidation state, the 564 changes were off by 118% of their measured mean size, and 85% of the 363 of a power of ten or more had the right sign. The check of ωB97M-V, whose marks were 2 powers of ten, 50% and 85%, was missed. For the 27 with this case's charges, the mean error was −3.1, with a standard deviation of 2.6. For the 4 with this ion, the mean error was −2.9. Too few have this ligand to give an error for those.", "pKa": {"ωB97M-V": -0.6, "PBE0-D3(BJ)": 1.6, "r²SCAN-D4": 1.1, "LC-ωPBE-D3(BJ)": 1.3, "CCSD(T)": -0.2}, "agreement": "The 5 methods differ in sign, and span 2.2. They share the structures and the model of the water, whose errors aren't in that spread.", "in_another_continuum": {"ωB97M-V in C-PCM": -3.8}}], "free_energy's_parts_kJ_per_mol": {"ωB97M-V energy in a vacuum": 696.3, "ωB97M-V SMD solvation": 496.8, "the protons' cited hydration": -1112.5, "B3LYP-D4 nuclear motion, with spin and symmetry": -84.1, "total with no outer waters": -3.5, "ωB97M-V change to the model with outer waters": 12.2, "total with 12 outer waters": 8.6}, "species": [{"species": "[Bi(CH₃N₅)(OH)(H₂O)₅]²⁺", "spin": "singlet", "coordination_number": 7, "shape": "distorted pentagonal bipyramidal", "bonds_to_the_centre": [{"donor": "ring N (like atom 1) of CH₃N₅", "B3LYP-D4_lengths_Å": [2.477], "ωB97M-V_bond_orders": [0.34]}, {"donor": "OH", "B3LYP-D4_lengths_Å": [2.149], "ωB97M-V_bond_orders": [0.66]}, {"donor": "H₂O", "B3LYP-D4_lengths_Å": [2.504, 2.542, 2.581, 2.595, 2.811], "ωB97M-V_bond_orders": [0.24, 0.22, 0.2, 0.19, 0.11]}], "ωB97M-V_charges_e": {"Bi": 1.76, "CH₃N₅": 0.22, "OH": -0.52, "H₂O, on average": 0.11}, "the_ligands'_movable_protons_are_on": {"ring N (like atom 1)": 1}, "most_positive_proton": {"on": "O", "ωB97M-V_charge_e": 0.433, "B3LYP-D4_bond_length_Å": 0.973}, "ωB97M-V_levels_eV": {"highest filled": -9.687, "lowest empty": 0.496}, "ωB97M-V_dipole_D": 6.86, "ωB97M-V_SMD_solvation_energy_kJ_per_mol": -861.0, "CCSD_T1_diagnostic": 0.0133, "B3LYP-D4_zero_point_energy_kJ_per_mol": 521.6, "symmetry_number": 1, "searched": {"relaxations by the learned potential": 660, "constitutions ranked by DFT": 96, "forms that DFT began to relax": 16}, "other_forms": [{"form": "[Bi(CH₃N₅)(OH)(H₂O)₄]²⁺", "spin": "singlet", "shape": "pentagonal pyramidal", "donors": {"ring N (like atom 1) of CH₃N₅": 1, "OH": 1, "H₂O": 4}, "the_ligands'_movable_protons_are_on": {"ring N (like atom 1)": 1}, "free_energy_above_it_with_no_outer_waters_kJ_per_mol": {"ωB97M-V": -1.0, "PBE0-D3(BJ)": -1.3, "r²SCAN-D4": -0.4, "LC-ωPBE-D3(BJ)": -2.6}}, {"form": "[Bi(CH₃N₅)(OH)(H₂O)₃]²⁺", "spin": "singlet", "shape": "square pyramidal", "donors": {"ring N (like atom 1) of CH₃N₅": 1, "H₂O": 3, "OH": 1}, "the_ligands'_movable_protons_are_on": {"ring N (like atom 1)": 1}, "free_energy_above_it_with_no_outer_waters_kJ_per_mol": {"ωB97M-V": -7.7, "PBE0-D3(BJ)": -8.4, "r²SCAN-D4": -2.2, "LC-ωPBE-D3(BJ)": -14.6}}], "B3LYP-D4_harmonic_wavenumbers_cm⁻¹": "78i 30 31 47 51 59 80 83 98 106 113 120 127 143 150 154 158 169 182 199 211 221 227 238 267 294 316 328 352 364 413 440 445 468 491 496 508 572 588 626 630 654 663 752 769 835 1051 1072 1091 1126 1199 1347 1464 1485 1549 1561 1568 1580 1581 1585 1699 3321 3563 3576 3637 3733 3738 3741 3746 3776 3807 3812 3817 3820 3824", "B3LYP-D4_atoms_Å": "Bi 0.000 0.000 0.000; N -3.725 -0.571 -0.811; C -3.452 -0.437 0.482; N -2.236 -0.265 1.031; N -2.412 -0.148 2.365; N -3.645 -0.238 2.673; N -4.322 -0.419 1.517; H -2.918 -0.705 -1.436; H -4.667 -0.802 -1.112; O -1.078 -0.889 -1.632; O -1.272 2.176 -0.334; O 1.249 1.359 -1.824; O -0.012 -2.350 0.866; O 2.054 -1.304 -0.862; O 0.361 0.055 2.787; H -5.337 -0.523 1.508; H -0.616 -0.714 -2.469; H -0.759 2.846 -0.816; H -2.087 2.058 -0.852; H 1.804 0.791 -2.384; H 0.646 1.808 -2.439; H -0.069 -2.360 1.837; H -0.788 -2.848 0.557; H 2.085 -2.156 -0.395; H 2.893 -0.864 -0.647; H 0.697 0.925 3.055; H -0.587 0.059 3.037", "forms_compared_with_outer_waters": {"about": "Each is from its own search, and as DFT left it. Their free energies are by ωB97M-V and the learned potential's vibrations, and are unsure by about 10 kJ/mol. ", "forms": [{"form": "[Bi(CH₃N₅)(OH)(H₂O)₄]²⁺", "spin": "singlet", "shape": "pentagonal pyramidal", "donors": {"ring N (like atom 1) of CH₃N₅": 1, "OH": 1, "H₂O": 4}, "the_ligands'_movable_protons_are_on": {"ring N (like atom 1)": 1}, "free_energy_kJ_per_mol": 0}, {"form": "[Bi(CH₃N₅)(OH)(H₂O)₅]²⁺", "spin": "singlet", "shape": "pentagonal bipyramidal", "donors": {"ring N (like atom 1) of CH₃N₅": 1, "OH": 1, "H₂O": 5}, "the_ligands'_movable_protons_are_on": {"ring N (like atom 1)": 1}, "free_energy_kJ_per_mol": 24}, {"form": "[Bi(CH₃N₅)(OH)(H₂O)₃]²⁺", "spin": "singlet", "shape": "square pyramidal", "donors": {"ring N (like atom 1) of CH₃N₅": 1, "H₂O": 3, "OH": 1}, "the_ligands'_movable_protons_are_on": {"ring N (like atom 1)": 1}, "free_energy_kJ_per_mol": 25}]}, "its_clusters_with_outer_waters": [{"its_form_in_this_cluster": {"form": "[Bi(CH₃N₅)(OH)(H₂O)₄]²⁺", "spin": "singlet", "shape": "pentagonal pyramidal", "donors": {"ring N (like atom 1) of CH₃N₅": 1, "OH": 1, "H₂O": 4}, "the_ligands'_movable_protons_are_on": {"ring N (like atom 1)": 1}}, "hydrogen_bonds_given_to_the_outer_waters": 9, "hydrogen_bonds_taken_from_them": 6, "ωB97M-V_charge_on_them_e": 0.4, "B3LYP-D4_bonds_to_the_centre_Å": {"ring N (like atom 1) of CH₃N₅": [2.487], "OH": [2.138], "H₂O": [2.459, 2.505, 2.569, 2.625]}, "ωB97M-V_chemical_potential_less_that_with_no_outer_waters_kJ_per_mol": -12.4}], "the_first_cluster's_B3LYP-D4_atoms_Å": "Bi 0.000 0.000 0.000; N -3.784 0.371 -0.795; C -3.456 0.496 0.505; N -2.215 0.515 1.007; N -2.328 0.745 2.329; N -3.557 0.869 2.662; N -4.287 0.718 1.541; H -3.042 -0.047 -1.376; H -4.745 0.120 -1.014; O -1.272 -0.620 -1.602; O -0.410 2.452 -0.307; O 1.625 0.708 -1.859; O -0.769 -2.038 1.141; O 1.755 -1.831 -0.674; O 0.308 0.731 3.490; H -5.339 0.778 1.555; H -0.769 -0.630 -2.448; H 0.209 2.870 -0.957; H -1.325 2.732 -0.575; H 1.333 0.246 -2.680; H 1.626 1.679 -2.038; H -0.109 -2.251 1.849; H -0.876 -2.785 0.516; H 2.310 -1.951 0.144; H 2.331 -1.329 -1.274; H 0.786 1.396 2.947; H -0.629 0.793 3.200; O 1.013 -1.880 3.137; H 0.779 -0.932 3.316; H 0.986 -2.351 4.004; O -2.890 3.224 -1.091; H -2.869 3.678 -1.948; H -3.370 2.390 -1.259; O 2.879 4.589 0.142; H 2.533 3.994 0.845; H 3.840 4.464 0.157; O 0.769 -3.465 -2.736; H -0.128 -3.590 -2.356; H 1.259 -3.086 -1.976; O 1.632 2.639 1.790; H 0.856 2.733 1.207; H 2.210 1.968 1.345; O 0.503 -0.919 -3.747; H 0.625 -1.880 -3.537; H 0.368 -0.857 -4.704; O -1.559 -3.297 -1.210; H -2.461 -3.634 -1.315; H -1.604 -2.323 -1.398; O 3.171 -1.731 1.593; H 2.451 -1.843 2.273; H 3.905 -2.305 1.860; O 3.352 0.878 0.575; H 3.052 0.754 -0.343; H 3.343 -0.025 0.965; O 0.978 -3.271 5.519; H 0.082 -3.528 5.790; H 1.314 -2.748 6.264; O 1.546 3.425 -1.916; H 2.107 3.906 -1.252; H 1.392 4.036 -2.651; O -7.014 0.857 1.504; H -7.449 0.243 2.118; H -7.362 1.731 1.742"}, {"species": "[Bi(CH₃N₅)(OH)₂(H₂O)₃]⁺", "spin": "singlet", "coordination_number": 6, "shape": "distorted octahedral", "opposite_each_other": ["H₂O and OH", "H₂O and OH", "H₂O and ring N (like atom 1) of CH₃N₅"], "bonds_to_the_centre": [{"donor": "ring N (like atom 1) of CH₃N₅", "B3LYP-D4_lengths_Å": [2.463], "ωB97M-V_bond_orders": [0.35]}, {"donor": "OH", "B3LYP-D4_lengths_Å": [2.151, 2.177], "ωB97M-V_bond_orders": [0.66, 0.61]}, {"donor": "H₂O", "B3LYP-D4_lengths_Å": [2.607, 2.781, 2.814], "ωB97M-V_bond_orders": [0.18, 0.12, 0.11]}], "ωB97M-V_charges_e": {"Bi": 1.71, "CH₃N₅": 0.2, "H₂O, on average": 0.07, "OH, on average": -0.56}, "the_ligands'_movable_protons_are_on": {"ring N (like atom 1)": 1}, "most_positive_proton": {"on": "O", "ωB97M-V_charge_e": 0.428, "B3LYP-D4_bond_length_Å": 0.972}, "ωB97M-V_levels_eV": {"highest filled": -9.572, "lowest empty": 0.642}, "ωB97M-V_dipole_D": 6.38, "ωB97M-V_SMD_solvation_energy_kJ_per_mol": -333.3, "CCSD_T1_diagnostic": 0.0143, "B3LYP-D4_zero_point_energy_kJ_per_mol": 422.2, "symmetry_number": 1, "searched": {"relaxations by the learned potential": 220, "constitutions ranked by DFT": 32, "forms that DFT began to relax": 9}, "other_forms": [{"form": "[Bi(CH₃N₅)(OH)₂(H₂O)₂]⁺", "spin": "singlet", "shape": "square pyramidal", "donors": {"ring N (like atom 1) of CH₃N₅": 1, "H₂O": 2, "OH": 2}, "the_ligands'_movable_protons_are_on": {"ring N (like atom 1)": 1}, "free_energy_above_it_with_no_outer_waters_kJ_per_mol": {"ωB97M-V": -12.2, "PBE0-D3(BJ)": -13.2, "r²SCAN-D4": -11.5, "LC-ωPBE-D3(BJ)": -14.1}}, {"form": "[Bi(CH₃N₅)(OH)₂(H₂O)]⁺", "spin": "singlet", "shape": "seesaw", "donors": {"ring N (like atom 1) of CH₃N₅": 1, "H₂O": 1, "OH": 2}, "the_ligands'_movable_protons_are_on": {"ring N (like atom 1)": 1}, "free_energy_above_it_with_no_outer_waters_kJ_per_mol": {"ωB97M-V": -17.9, "PBE0-D3(BJ)": -17.0, "r²SCAN-D4": -13.8, "LC-ωPBE-D3(BJ)": -22.9}}], "B3LYP-D4_harmonic_wavenumbers_cm⁻¹": "99i 32 36 36 49 67 83 93 96 112 130 134 148 157 159 180 188 207 219 246 263 265 289 324 329 357 369 432 439 442 472 561 644 683 721 754 770 820 848 1048 1069 1083 1122 1197 1346 1458 1480 1542 1571 1571 1585 1702 3234 3575 3585 3640 3745 3761 3770 3776 3806 3823 3840", "B3LYP-D4_atoms_Å": "Bi 0.000 0.000 0.000; N 2.232 2.284 2.077; C 1.254 1.712 2.766; N 0.348 0.838 2.289; N -0.460 0.497 3.315; N -0.116 1.096 4.386; N 0.952 1.866 4.075; H 2.874 2.930 2.523; H 2.302 2.031 1.076; O -1.016 2.622 0.116; O 1.309 -1.621 0.536; O -1.655 -1.479 1.675; O 1.783 1.167 -0.443; O 0.289 -0.676 -2.501; H 1.413 2.443 4.780; H -1.598 2.720 0.886; H -1.590 2.798 -0.647; H 2.213 -1.422 0.242; H -1.276 -2.360 1.818; H -1.489 -0.994 2.511; H 1.548 1.870 -1.069; H 1.199 -0.960 -2.690; H -0.266 -1.438 -2.740", "forms_compared_with_outer_waters": {"about": "Each is from its own search, and as DFT left it. Their free energies are by ωB97M-V and the learned potential's vibrations, and are unsure by about 10 kJ/mol. ", "forms": [{"form": "[Bi(CH₃N₅)(OH)₂(H₂O)₃]⁺", "spin": "singlet", "shape": "octahedral", "donors": {"ring N (like atom 1) of CH₃N₅": 1, "H₂O": 3, "OH": 2}, "the_ligands'_movable_protons_are_on": {"ring N (like atom 1)": 1}, "free_energy_kJ_per_mol": 0}, {"form": "[Bi(CH₃N₅)(OH)₂(H₂O)₂]⁺", "spin": "singlet", "shape": "square pyramidal", "donors": {"ring N (like atom 1) of CH₃N₅": 1, "H₂O": 2, "OH": 2}, "the_ligands'_movable_protons_are_on": {"ring N (like atom 1)": 1}, "free_energy_kJ_per_mol": 8}, {"form": "[Bi(CH₃N₅)(OH)₂(H₂O)]⁺", "spin": "singlet", "shape": "seesaw", "donors": {"ring N (like atom 1) of CH₃N₅": 1, "OH": 2, "H₂O": 1}, "the_ligands'_movable_protons_are_on": {"ring N (like atom 1)": 1}, "free_energy_kJ_per_mol": 10}]}, "its_clusters_with_outer_waters": [{"hydrogen_bonds_given_to_the_outer_waters": 8, "hydrogen_bonds_taken_from_them": 6, "ωB97M-V_charge_on_them_e": 0.09, "B3LYP-D4_bonds_to_the_centre_Å": {"ring N (like atom 1) of CH₃N₅": [2.463], "OH": [2.184, 2.198], "H₂O": [2.548, 2.701, 2.797]}, "ωB97M-V_chemical_potential_less_that_with_no_outer_waters_kJ_per_mol": -16.3}], "the_first_cluster's_B3LYP-D4_atoms_Å": "Bi 0.000 0.000 0.000; N 2.849 1.218 2.134; C 1.681 1.201 2.781; N 0.498 0.833 2.264; N -0.418 0.941 3.244; N 0.127 1.344 4.328; N 1.441 1.515 4.071; H 3.656 1.654 2.569; H 2.806 1.125 1.109; O -0.473 2.659 -0.047; O 1.176 -1.695 0.757; O -2.084 -1.780 0.562; O 1.965 0.764 -0.571; O -0.104 -1.111 -2.291; H 2.104 1.861 4.809; H -1.449 2.653 -0.169; H -0.064 2.919 -0.902; H 2.117 -1.455 0.782; H -2.422 -1.883 -0.358; H -1.821 -2.683 0.868; H 1.841 1.535 -1.161; H 0.593 -1.789 -2.505; H -0.989 -1.551 -2.327; O 3.603 -1.122 -1.519; H 3.009 -0.384 -1.199; H 4.270 -0.694 -2.076; O -0.598 1.181 -3.674; H -0.324 0.308 -3.298; H -0.558 1.082 -4.637; O -2.987 0.369 2.021; H -2.196 0.595 2.557; H -2.738 -0.467 1.561; O 3.128 2.427 6.032; H 3.548 3.276 5.819; H 3.868 1.826 6.218; O -3.170 0.857 -2.531; H -2.309 1.090 -2.943; H -3.177 1.308 -1.655; O -3.170 2.106 -0.058; H -3.889 2.732 0.111; H -3.147 1.494 0.728; O -1.189 -4.225 1.455; H -0.675 -3.778 2.167; H -0.528 -4.363 0.744; O -2.734 -1.759 -2.102; H -3.323 -2.331 -2.616; H -3.004 -0.817 -2.294; O 1.903 -2.825 -2.742; H 2.612 -2.239 -2.361; H 2.150 -2.980 -3.665; O 0.979 -4.122 -0.356; H 1.194 -3.960 -1.294; H 1.079 -3.219 0.050; O 1.045 2.873 -2.326; H 0.497 2.335 -2.950; H 1.354 3.643 -2.827; O 0.360 -2.612 3.148; H 0.686 -2.188 2.308; H -0.195 -1.940 3.570"}], "run_times": ["a search by a learned potential (OrbMol-v2, with a cheap continuum), with single points by B3LYP-D4 in C-PCM water in PySCF (27 atoms): 765 s on 16 vCPUs (AMD EPYC).", "relaxation of the likeliest forms by B3LYP-D4 in C-PCM water, in PySCF, 4 runs (23 to 27 atoms): 228 to 1,566 s each on 8 vCPUs (AMD EPYC, Intel Xeon).", "a search by a learned potential (OrbMol-v2, with a cheap continuum), with single points and forces by B3LYP-D4 in C-PCM water in PySCF, 3 runs (27 to 30 atoms): 622 to 887 s each on 16 vCPUs (AMD EPYC, Intel Xeon).", "relaxation of the likeliest forms by B3LYP-D4 in C-PCM water, in PySCF (30 atoms): 1,135 s on 16 vCPUs (AMD EPYC).", "a search by a learned potential (OrbMol-v2, with a cheap continuum), with single points by B3LYP-D4 in C-PCM water in PySCF (3 atoms): 18 s on 8 vCPUs (AMD EPYC).", "relaxation of the likeliest forms by B3LYP-D4 in C-PCM water, in PySCF (3 atoms): 17 s on 4 vCPUs (AMD EPYC).", "vibrations by B3LYP-D4 in C-PCM water, in PySCF (3 atoms): 5 s on 4 vCPUs (AMD EPYC).", "def2-TZVPD single points in PySCF, in four functionals in SMD water, and in ωB97M-V also in C-PCM and a vacuum, 11 runs (3 to 24 atoms): 11 to 1,077 s each on 4 vCPUs (AMD EPYC, Intel Xeon).", "def2-TZVPD single points in PySCF, in four functionals in SMD water, and in ωB97M-V also in C-PCM and a vacuum, 3 runs (27 to 30 atoms): 636 to 915 s each on 8 vCPUs (Intel Xeon).", "vibrations by B3LYP-D4 in C-PCM water, in PySCF, 7 runs (17 to 27 atoms): 314 to 1,433 s each on 16 vCPUs (AMD EPYC, Intel Xeon).", "a search for forms with more bound waters by a learned potential (OrbMol-v2, with a cheap continuum), with single points by B3LYP-D4 in C-PCM water in PySCF, 2 runs (26 to 30 atoms): 109 to 156 s each on 8 vCPUs (AMD EPYC, Intel Xeon).", "a search of outer waters by a learned potential (OrbMol-v2, with a cheap continuum), 7 runs (53 to 66 atoms): 878 to 1,476 s each on 32 vCPUs (AMD EPYC, Intel Xeon).", "relaxation with outer waters by B3LYP-D4 in C-PCM water, in PySCF, 2 runs (63 to 66 atoms): 1,102 to 1,585 s each on 32 vCPUs (AMD EPYC).", "def2-TZVPD single points in PySCF, in three functionals in SMD water, 7 runs (53 to 66 atoms): 715 to 1,404 s each on 32 vCPUs (AMD EPYC, Intel Xeon).", "relaxation with outer waters by B3LYP-D4 in C-PCM water, in PySCF, 5 runs (53 to 59 atoms): 738 to 1,712 s each on 16 vCPUs (AMD EPYC, Intel Xeon).", "vibrations with outer waters by B3LYP-D4 in C-PCM water, in PySCF, 7 runs (59 to 63 atoms): 2,031 to 3,314 s each on 32 vCPUs (AMD EPYC, Intel Xeon)."]}